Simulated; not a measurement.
{"formula": "Ta3Te2Se4", "space_group": "P3m1", "property": "electric field gradients and quadrupole couplings", "method": {"name": "r²SCAN+rVV10", "program": "dft", "known_error": "In our tests on 74 crystals, none a known magnet or with a U, 83 quadrupole couplings lay typically 10% from the measured ones, but small ones can be far off, and in four salts with nearly degenerate d orbitals Fe's Mössbauer splittings were mostly 1.6 to 3 times too large."}, "notes": ["The gradients are for atoms at rest. Vzz is the tensor's principal value of largest size. A coupling is the size of eQVzz/h, for the isotope's tabulated quadrupole moment Q (Stone, IAEA, INDC(NDS)-0833, 2021). A site's number counts its element's sites in the structure's order.", "Spin–orbit coupling is left out, which can move the gradients at and beside Ta and Te. In our tests it moved some heavy elements' by next to nothing, and Bi's in Bi₂Se₃ by over half.", "The gradients are those of the magnetic state, whose order, uneven filling of the orbitals or slight distortion can give a site a gradient or an asymmetry that the structure's symmetry forbids. Where it makes a site's atoms differ, the largest is given. An NQR line leaves out the hyperfine field of that order, which would split it.", "The remaining notes are on the crystal's structure and ground state.", "The magnetic orders were compared without spin–orbit coupling, which is strong on Ta, and can change which is lowest.", "r²SCAN+rVV10 can give a metal moments that are too large, or that the real one lacks, and can choose the wrong order."], "caution": "The crystal's structure or ground state is in some doubt; see the notes after the results.", "values": {"sites": {"Ta1": {"Vzz_1e21_V_per_m2": -19.7, "asymmetry": 0.0, "Vzz_axis": "along c", "isotope": "181Ta", "quadrupole_coupling_size_MHz": 1509, "highest_NQR_line_MHz": 323}, "Ta2": {"Vzz_1e21_V_per_m2": -17.5, "asymmetry": 0.0, "Vzz_axis": "along c", "isotope": "181Ta", "quadrupole_coupling_size_MHz": 1341, "highest_NQR_line_MHz": 287}, "Ta3": {"Vzz_1e21_V_per_m2": -17.3, "asymmetry": 0.0, "Vzz_axis": "along c", "isotope": "181Ta", "quadrupole_coupling_size_MHz": 1328, "highest_NQR_line_MHz": 285}, "Te1": {"Vzz_1e21_V_per_m2": -12.1, "asymmetry": 0.0}, "Te2": {"Vzz_1e21_V_per_m2": -11.2, "asymmetry": 0.0}, "Se1": {"Vzz_1e21_V_per_m2": -7.14, "asymmetry": 0.0}, "Se2": {"Vzz_1e21_V_per_m2": -6.56, "asymmetry": 0.0}, "Se3": {"Vzz_1e21_V_per_m2": -7.49, "asymmetry": 0.0}, "Se4": {"Vzz_1e21_V_per_m2": -7.15, "asymmetry": 0.0}}}, "structure": {"cell": {"a": 3.521, "c": 20.744}, "sites": [["Ta", "1a", 0, 0, 0], ["Ta", "1a", 0, 0, 0.3592], ["Ta", "1b", "1/3", "2/3", 0.6705], ["Te", "1b", "1/3", "2/3", 0.0909], ["Te", "1b", "1/3", "2/3", 0.9093], ["Se", "1a", 0, 0, 0.5913], ["Se", "1a", 0, 0, 0.7499], ["Se", "1b", "1/3", "2/3", 0.2798], ["Se", "1b", "1/3", "2/3", 0.4384]], "relaxed_in": "r²SCAN+rVV10", "starting_structure": "a calculated one from the Alexandria database"}, "ground_state": {"method": "r²SCAN+rVV10", "program": "dft", "energy_above_hull_meV_per_atom": 46, "magnetic_order": "antiferromagnetic", "kind_of_order_is_decided_in_this_method": false}, "notes_on_the_results": {"notes": ["By Löwdin's projections, Ta1's d orbitals hold 4.14 electrons, and dxy + dx²−y² − (dxz + dyz)/2 − dz² is −0.11, with z along the axis of Vzz; Ta2's d orbitals hold 3.82 electrons, and dxy + dx²−y² − (dxz + dyz)/2 − dz² is −0.01, with z along the axis of Vzz; Ta3's d orbitals hold 3.83 electrons, and dxy + dx²−y² − (dxz + dyz)/2 − dz² is −0.01, with z along the axis of Vzz. These counts move charge from anions to cations, so they compare only between sites with like neighbours, and to about 0.03 electron. A positive imbalance makes Vzz more positive, but uneven p orbitals, which aren't counted, often outweigh it.", "At Te1, Te2, Se1, Se2, Se3 and Se4, a coarser mesh of k-points may change the gradient by up to a quarter, or by 0.04 × 10²¹ V/m² where it is small.", "The remaining notes are on the crystal's structure and ground state.", "The crystal lies 46 meV per atom above another structure of this formula, one from our own calculations in space group C2/m.", "The magnetic order is undecided, since the lowest states are too close to rank with confidence.", "Spin–orbit coupling takes the ground state's density of states at the Fermi level from 0.42 to 0.63 per eV per atom. So large a change may come from a sharp peak, and is then unreliable."]}, "run_times": {"this_property": ["r²SCAN+rVV10 single point with electric field gradients, 2 runs (18 atoms, spin-polarised): 85 s (225 k-points) and 1.8 min (576 k-points) on 16 vCPUs (AMD EPYC).", "r²SCAN+rVV10 single point (18 atoms, 225 k-points, spin-polarised): 94 s on 16 vCPUs (AMD EPYC).", "Together these used 77 vCPU-minutes."]}}